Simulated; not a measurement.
{"formula": "Cs2NaTlF6", "space_group": "Fm-3m", "property": "electronic permittivity and Born charges", "method": {"name": "HSE06 perturbation theory, with the ions held, on the structure from r²SCAN", "program": "dft", "known_error": "In our tests of HSE06 on 19 crystals without moments, the electronic permittivity was typically 2% from the measured one, and at worst 35% too low."}, "notes": ["The indices and the reflectance, at normal incidence, hold well below the gap and above the vibrations, and the polarisability is by Clausius and Mossotti's relation.", "Tensors have x along a and y in the plane of a and b, and a Born tensor is that of the atom at its site's listed position, with a row for each direction of the field.", "The structure's stability wasn't tested in HSE06.", "The values leave out spin–orbit coupling.", "The remaining notes are on the crystal's structure and ground state.", "The gap of a halide in r²SCAN is typically 25 to 35% too narrow, by our tests."], "structure": {"cell": {"a": 8.99}, "sites": [["Cs", "8c", 0.25, 0.25, 0.25], ["Na", "4a", 0, 0, 0], ["Tl", "4b", 0.5, 0.5, 0.5], ["F", "24e", 0.2576, 0, 0]], "relaxed_in": "r²SCAN", "starting_structure": "a calculated one from the Materials Project"}, "values": {"electronic_permittivity": 2.3, "refractive_index": 1.52, "principal_refractive_indices": [1.516, 1.516, 1.516], "birefringence": 0.0, "reflectance_below_the_gap": 0.042, "electronic_polarisability_Å3_per_formula_unit": 13.1, "electronic_permittivity_tensor": [[2.3, 0, 0], [0, 2.3, 0], [0, 0, 2.3]], "born_charges_e": [{"site": "Cs", "mean": 1.32}, {"site": "Na", "mean": 1.25}, {"site": "Tl", "mean": 3.07}, {"site": "F", "mean": -1.16, "tensor": [[-1.45, 0, 0], [0, -1.02, 0], [0, 0, -1.02]]}]}, "ground_state": {"method": "r²SCAN", "program": "dft", "energy_above_hull_meV_per_atom": 0, "magnetic_order": "none"}, "run_times": {"this_property": ["HSE06 single point (10 atoms, 16 k-points): 5 s on 16 vCPUs (AMD EPYC).", "HSE06 DFPT permittivity and Born charges with their ground state (10 atoms, 16 k-points, further k-points of its own for the field's response): 23 s on 16 vCPUs (AMD EPYC).", "Together these used 7.5 vCPU-minutes."]}}